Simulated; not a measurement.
{"formula": "Y2IrIn8", "space_group": "P4/mmm", "property": "orbital make-up of the electronic states", "method": {"name": "r²SCAN, with Löwdin's projections of the states", "program": "our DFT code", "known_error": "In our tests on 61 crystals, our DFT code and VASP agreed within 0.05 eV on a centre and 1 point on a share nine times in ten, but another choice of orbitals often changes a share by 10 to 60% of itself, and typically moves a centre by 0.1 eV, or by 0.3 for an early metal's d and 0.7 for a metal's p."}, "notes": ["Our DFT code projects the states on free atoms' orbitals, made orthogonal by Löwdin's method, and our own script averages over energy, so counts and shares are approximate.", "A shell's centre is the mean energy of the middle 80% of its filled states, over all its element's atoms, and its marks are the means around their 10% and 90% points. Its count includes its share of the bonds, so a formally empty shell has one too.", "Energies are from the Fermi level, and states are counted down to −12 eV, or −17 for Y 4d, In 5s and In 5p. A shell may have gaps between its marks, so its centre is a mean and needn't be a level. Weight in a distant band can pull a mark far out, and the centre too.", "Densities of states are of both spins, and are converged to about 5%, except beside narrow peaks and in dips. Those at the Fermi level are averaged over about 0.1 eV, so beside a steep edge they take in its tail.", "The rest of the states lies in shells that aren't named, such as most elements' outer s, or in no orbital, as between the atoms. Most metals' empty p shells aren't projected on, so their neighbours' counts and shares take in part of that weight.", "The d shell of Y is wide enough to take in part of the neighbours' states, so its weight in the filled states and at the Fermi level can be too high.", "These states are calculated without spin–orbit coupling, which would split In 5p and Ir 5d."], "values": {"filled_shells": {"Y 4d": {"electrons_per_atom": 2.4, "centre_eV": -2.36, "lower_mark_eV": -6.1, "upper_mark_eV": -0.5}, "Ir 5d": {"electrons_per_atom": 8.2, "centre_eV": -2.77, "lower_mark_eV": -4.6, "upper_mark_eV": -1.3}, "In 5s": {"electrons_per_atom": 1.1, "centre_eV": -5.85, "lower_mark_eV": -8.7, "upper_mark_eV": -2.2}, "In 5p": {"electrons_per_atom": 2.0, "centre_eV": -3.4, "lower_mark_eV": -7.5, "upper_mark_eV": -0.8}}, "states_at_the_fermi_level_per_eV_per_atom": 0.36, "mean_states_per_eV_per_atom_in_ranges_from_the_fermi_level": {"−1.5 to 0 eV": 0.42, "−0.3 to 0 eV": 0.33, "0 to 0.3 eV": 0.37, "0 to 1.5 eV": 0.41}, "shares_at_the_fermi_level_percent": {"In 5p": 46, "Y 4d": 23, "In 5s": 17, "Ir 5d": 10, "the rest": 4}, "states_at_the_fermi_level_per_eV_per_atom_of_its_element": {"Y 4d": 0.46, "Ir 5d": 0.38, "In 5s": 0.083, "In 5p": 0.23}}, "structure": {"cell": {"a": 4.624, "c": 12.094}, "sites": [["Y", "2g", 0, 0, 0.308], ["Ir", "1a", 0, 0, 0], ["In", "2e", 0, 0.5, 0.5], ["In", "2h", 0.5, 0.5, 0.3074], ["In", "4i", 0, 0.5, 0.1229]], "relaxed_in": "r²SCAN", "starting_structure": "a calculated one, made by putting other elements into a structure from the Materials Project or the Crystallography Open Database and relaxing it with the learned potential PET-OMat"}, "ground_state": {"method": "r²SCAN", "program": "our DFT code", "energy_above_hull_meV_per_atom": 0, "magnetic_order": "none"}, "notes_on_the_results": {"notes": ["Within 1.5 eV of the Fermi level the density of states, per eV and atom and averaged over about 0.1 eV, is highest (0.65) at the lower end of that range. Within 1.5 eV of the Fermi level it is lowest (0.30) at −0.25 eV."]}, "run_times": {"this_property": ["Our DFT code, r²SCAN single point with density of states (11 atoms, 192 k-points, 1,176-point k-mesh for the density of states): 21 s on 16 vCPUs (AMD EPYC)."]}}